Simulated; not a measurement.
{"formula": "Rb2NaNbS4", "space_group": "P-1", "property": "spin–orbit splittings at the band edges", "method": {"name": "r²SCAN with spin–orbit coupling", "program": "dft", "known_error": "In our tests on 11 semiconductors with no atom heavier than tellurium, r²SCAN's split-off energies were typically 5% under the measured ones (in Carrier and Wei, arXiv:cond-mat/0403409), while its gaps are usually too narrow, and its spin splittings have had only one test against measurement (Sakano et al., arXiv:1205.3005)."}, "notes": ["The bands, and so the gap, were made self-consistent with spin–orbit coupling, with no atom moved.", "The crystal has an inversion, which with time reversal keeps every level twofold, so no band's spins are split.", "Coordinates of k are in the reciprocal axes of the conventional cell.", "The remaining notes are on the crystal's structure and ground state.", "The gap in r²SCAN+rVV10 is typically 20 to 30% too narrow, by our tests."], "structure": {"cell": {"a": 7.058, "b": 7.09, "c": 9.474, "alpha": 92.29, "beta": 93.86, "gamma": 95.78}, "sites": [["Rb", "2i", 0.2037, 0.1332, 0.1526], ["Rb", "2i", 0.2676, 0.7063, 0.5027], ["Na", "2i", 0.272, 0.6215, 0.9716], ["Nb", "2i", 0.2608, 0.2294, 0.7329], ["S", "2i", 0.0004, 0.3343, 0.8299], ["S", "2i", 0.2157, 0.1997, 0.4947], ["S", "2i", 0.3143, 0.9468, 0.8261], ["S", "2i", 0.4884, 0.5449, 0.2136]], "relaxed_in": "r²SCAN+rVV10", "starting_structure": "a guess, made by putting other elements into another crystal's structure, and relaxing or resizing it with learned potentials"}, "values": {"r²SCAN_gap_without_the_coupling_eV": 2.51, "r²SCAN_gap_with_the_coupling_eV": 2.51, "valence_top_at": "zone-boundary point k = (0.5, 0, −0.5)", "conduction_bottom_at": "zone-boundary point k = (0.5, −0.5, 0)", "valence_spin_splitting_meV": 0, "valence_spin_splitting_coefficient_α_eV_Å": 0, "conduction_spin_splitting_meV": 0, "conduction_spin_splitting_coefficient_α_eV_Å": 0}, "ground_state": {"method": "r²SCAN+rVV10", "program": "dft", "energy_above_hull_meV_per_atom": 0, "magnetic_order": "none"}, "notes_on_the_results": {"notes": ["Without the coupling, neither edge is a threefold level that lies clear of the other bands, so no split-off energy is given."]}, "run_times": {"this_property": ["r²SCAN single point (16 atoms, 24 k-points): 19 s on 4 vCPUs (Intel Xeon).", "r²SCAN single point (16 atoms, 90 k-points): 11 s on 16 vCPUs (AMD EPYC).", "r²SCAN single point with band energies, 3 runs (16 atoms, 24 k-points): from 8 s (bands at 15 k-points) to 18 s (bands at 52 k-points) on 16 vCPUs (AMD EPYC), summing to 37 s.", "r²SCAN+SOC single point with band energies (16 atoms, 24 k-points, with a search for the band edges over many further k-points): 22 s on 16 vCPUs (AMD EPYC).", "Together these used 20 vCPU-minutes."]}}